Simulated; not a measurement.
{"formula": "C6H8MnO4S2", "space_group": "P2_12_12", "property": "relaxed structure and formation energy", "method": {"name": "r²SCAN+rVV10", "program": "dft", "known_error": "On molecular and organic crystals with hydrogen in our tests, none with a Hubbard U, it put 14 formation energies 0.1 eV per atom below their measured enthalpies, and made volumes 5% too small, on average. Its competing phases and elements may have used one too. Put on one zero, their energies agreed within 0.13 meV per atom in nine of ten, but about one magnetic run in fifty ended in another state."}, "notes": ["A learned potential took the relaxation's first steps, and DFT finished it. No distortion of lower symmetry was looked for, except any that an order of spins or orbitals brings, so the crystal may be unstable against one.", "The hull is built from a list of measured and predicted phases of these elements, in the same method. Most of those were relaxed by a learned potential and then loosely by DFT, which in a few left the potential's cell as it was.", "In our tests the cohesive energies of 22 transition metals missed by 0.4 eV per atom on average, and a compound carries its elements' errors in proportion.", "The formation energy leaves out zero-point energy, which matters with so much hydrogen.", "An organic compound can lie far above the hull and still keep, since its bonds change only over high barriers.", "The groups are judged by their atoms' distances, and leave out bonds to metals.", "A label such as H1 counts that element's sites, in the structure's order.", "Our list of phases has no other structure of this formula, so none was compared.", "Without a U, the gap in r²SCAN+rVV10 of a compound with moments on an open d shell can be several times too narrow.", "r²SCAN+rVV10 can choose the wrong magnetic order, or give one to a crystal that really has none."], "structure": {"cell": {"a": 5.537, "b": 9.276, "c": 8.091}, "sites": [["Mn", "2a", 0, 0, 0.0146], ["H", "4c", 0.0141, 0.2916, 0.4046], ["H", "4c", 0.162, 0.6214, 0.2539], ["H", "4c", 0.1774, 0.9315, 0.5487], ["H", "4c", 0.2422, 0.0815, 0.4236], ["C", "4c", 0.0528, 0.7171, 0.2777], ["C", "4c", 0.1338, 0.9832, 0.431], ["C", "4c", 0.16, 0.2887, 0.1579], ["O", "4c", 0.2061, 0.1866, 0.0619], ["O", "4c", 0.2205, 0.9046, 0.834], ["S", "4c", 0.2464, 0.8731, 0.2623]], "relaxed_in": "r²SCAN+rVV10", "before_relaxation": {"source": "a measured one from the Crystallography Open Database", "space_group": "P2_12_12", "cell": {"a": 5.704, "b": 9.31, "c": 8.258}, "sites": [["Mn", "2a", 0, 0, 0.0113], ["H", "4c", 0.0191, 0.2891, 0.3834], ["H", "4c", 0.1384, 0.6309, 0.2576], ["H", "4c", 0.1611, 0.9282, 0.5294], ["H", "4c", 0.2197, 0.0677, 0.4324], ["C", "4c", 0.0436, 0.7161, 0.2743], ["C", "4c", 0.1285, 0.9797, 0.4298], ["C", "4c", 0.1615, 0.2889, 0.1558], ["O", "4c", 0.2046, 0.1866, 0.0621], ["O", "4c", 0.2218, 0.9045, 0.837], ["S", "4c", 0.2338, 0.8715, 0.2623]]}}, "values": {"formation_energy_eV_per_atom": -0.567, "energy_above_hull_meV_per_atom": 157, "cohesive_energy_eV_per_atom": 4.66, "band_gap_eV": 3.12, "gap_is_direct": false, "least_direct_gap_eV": 3.14, "density_g_per_cm3": 2.1, "volume_Å3_per_atom": 9.9, "magnetic_order": "antiferromagnetic", "kind_of_order_is_decided_in_this_method": true, "net_moment_μB_per_formula_unit": 0.0, "covalent_groups_of_non_metals_per_formula_unit": {"C6H8O4S2": 1}, "dimensions_of_bonding": 2, "is_polar": false, "nearest_neighbours_Å": {"H–C": 1.09, "C–O": 1.25, "C–S": 1.8, "Mn–O": 2.1}, "neighbours": {"Mn": "4 O (2 at 2.10 and 2 at 2.11 Å) and 2 S at 2.70 Å [MnO₄S₂ octahedron, angles 77 to 99°]", "H1, H2, H3 and H4": "1 C at 1.09 Å", "C1 and C2": "2 H at 1.09 Å (107° apart), 1 C at 1.51 to 1.53 Å and 1 S at 1.80 to 1.81 Å (C–C–S 116 to 117°)", "C3": "2 O at 1.25 and 1.26 Å (125° apart) and 1 C at 1.53 Å", "O1 and O2": "1 C at 1.25 to 1.26 Å and 1 Mn at 2.10 to 2.11 Å (C–O–Mn 129°)", "S": "2 C at 1.80 and 1.81 Å (101° apart) and 1 Mn at 2.70 Å"}, "lowest_mixture_of_other_formulas": [{"formula": "H2O", "space_group": "R-3", "share_of_atoms": 0.571, "formation_energy_eV_per_atom": -1.067, "structure_is_from": "the Materials Project"}, {"formula": "C", "share_of_atoms": 0.286}, {"formula": "MnS2", "space_group": "P-3m1", "share_of_atoms": 0.143, "formation_energy_eV_per_atom": -0.8, "structure_is_by_analogy": true}], "energy_above_that_mixture_meV_per_atom": 157}, "measured": ["Measured at 294 K: a = 5.704 Å, b = 9.310 Å and c = 8.258 Å (Zeitschrift für Kristallographie - New Crystal Structures 226, 33, 2011; COD 8103110). The relaxed volume is 5.2% smaller. In the measured cell, the relaxed fractional coordinates put every atom but H within 0.08 Å of its measured place, and every H within 0.20 Å. A measured place of H is often rough, above all where it was found with X-rays, which hardly see H and put it too near the atom that it is bonded to.", "Measured: volume 10.44 Å³/atom (294 K, diffraction)."], "notes_on_the_results": {"notes": ["Its volume ends 5% smaller than in the measured structure from which it began. The calculation leaves out thermal and zero-point expansion.", "The strongest bonds, judged by their lengths, form layers, and the shortest contact between those is H–H at 2.18 Å. Between atoms other than H it is C–O at 3.38 Å.", "The formation energy is relative to antiferromagnetic δ-Mn (lower in r²SCAN+rVV10 than its usual form), H₂ molecules, graphite, O₂ molecules and orthorhombic S₈.", "The relaxed crystal is itself among the listed phases, and the Materials Project or the COD lists a sample in its space group.", "The band gap is indirect, from the zone-boundary point k = (0.5, 0.5, 0) to a point near k = (0.32, 0.11, 0). The least direct gap lies at the zone-boundary point k = (0, 0.5, 0). Here k is in the reciprocal axes of the conventional cell."]}, "run_times": {"relaxation_and_ground_state": ["The learned potential PET-OMat, first guess at the structure, which DFT may not use (42 atoms): 13 s on 4 vCPUs (Intel Xeon).", "r²SCAN+rVV10 single point, 11 runs (spin-polarised): from 12 s (42 atoms, 24 k-points) to 23 s (84 atoms, 18 k-points, light settings) on 16 vCPUs (AMD EPYC), summing to 3.0 min.", "r²SCAN+rVV10 relaxation, 3 runs (42 atoms, spin-polarised): from 30 s (90 k-points, 2 steps) to 48 s (24 k-points, 12 steps) on 16 vCPUs (AMD EPYC), summing to 2.0 min.", "r²SCAN+rVV10 single point with band energies, 3 runs (42 atoms, 90 k-points, spin-polarised): from 39 s (bands at 10 k-points) to 76 s (bands at 73 k-points) on 16 vCPUs (AMD EPYC), summing to 3.1 min.", "Together these used 2.2 vCPU-hours."]}}